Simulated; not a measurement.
{"formula": "CaAg2GeSe4", "space_group": "I222", "property": "Seebeck coefficient against doping and temperature", "of": {"carriers": "holes"}, "method": {"name": "Boltzmann equation at a constant relaxation time, on r²SCAN's bands with spin–orbit coupling and without rVV10", "program": "The DFT code and BoltzTraP2 26.3.1", "known_error": "In our tests on 18 doped crystals with gaps under 1 eV in r²SCAN, it missed 76 measured coefficients by 24 μV/K in the median, and nine in ten by under 100."}, "notes": ["BoltzTraP2 interpolated the bands from 192 k-points that symmetry leaves distinct, and misses further points near the edges by about 1 meV.", "Each mass is that of one parabolic band with as many holes and the same conductivity or Seebeck coefficient. Those are of the holes alone, and count the undoped crystal's own among them.", "The values without an axis are for grains of all orientations side by side.", "While one sign of carrier conducts, the coefficient depends on how the relaxation time changes with energy, and not on its length. The second set of values has scattering in proportion to the density of states, which in doped crystals missed measurements by more, nearly always falling short, and sometimes had the wrong sign.", "The highest power factor is sought among the dopings of 10¹⁷ to 10²¹ per cm³ that give the coefficient the carriers' own sign, and leave the Fermi level within 0.5 eV of the gap.", "Doping only moves the Fermi level in the static crystal's bands, which is crude at 10²¹ per cm³. Phonon drag and polarons are left out, and whether the crystal can be so doped or so heated isn't calculated.", "The remaining notes are on the crystal's structure and ground state.", "r²SCAN+rVV10 puts Cu's and Ag's filled d levels too high, so such a compound's gap is typically 0.6 to 1.1 eV too narrow, and can close."], "caution": "Some of these results are doubtful; see the notes after them.", "values": {"net_doping_per_cm3": [1e+18, 1e+19, 1e+20, 1e+21], "seebeck_coefficient_microvolt_per_K": {"300 K": [347, 190, 59, null], "600 K": [37, 210, 110, null], "900 K": [9, 89, 144, null]}, "seebeck_coefficient_with_scattering_by_density_of_states_microvolt_per_K": {"300 K": [305, 145, 34, null], "600 K": [102, 183, 70, null], "900 K": [79, 119, 98, null]}, "seebeck_coefficient_by_axis_microvolt_per_K": {"a": {"300 K": [345, 190, 59, null], "600 K": [27, 207, 110, null], "900 K": [-2, 80, 145, null]}, "b": {"300 K": [296, 186, 58, null], "600 K": [-162, 117, 109, null], "900 K": [-157, -77, 135, null]}, "c": {"300 K": [359, 191, 59, null], "600 K": [128, 233, 109, null], "900 K": [92, 152, 145, null]}}, "conductivity_over_relaxation_time_1e18_per_ohm_m_s": {"300 K": [0.086, 0.81, 7.5, null], "600 K": [0.52, 0.92, 7.3, null], "900 K": [1.7, 1.9, 7.2, null]}, "conductivity_over_relaxation_time_by_axis_1e18_per_ohm_m_s": {"a": {"300 K": [0.1, 0.97, 9.0, null], "600 K": [0.64, 1.1, 8.8, null], "900 K": [2.1, 2.3, 8.7, null]}, "b": {"300 K": [0.028, 0.24, 2.2, null], "600 K": [0.27, 0.31, 2.1, null], "900 K": [0.92, 0.83, 2.1, null]}, "c": {"300 K": [0.13, 1.2, 11, null], "600 K": [0.66, 1.3, 11, null], "900 K": [2.1, 2.5, 11, null]}}, "undoped_seebeck_coefficient_microvolt_per_K": {"300 K": -16, "600 K": -7, "900 K": -1}, "undoped_seebeck_coefficient_with_scattering_by_density_of_states_microvolt_per_K": {"300 K": 84, "600 K": 72, "900 K": 73}, "undoped_seebeck_coefficient_by_axis_microvolt_per_K": {"a": {"300 K": -30, "600 K": -17, "900 K": -13}, "b": {"300 K": -273, "600 K": -197, "900 K": -165}, "c": {"300 K": 121, "600 K": 91, "900 K": 84}}, "undoped_conductivity_over_relaxation_time_1e18_per_ohm_m_s": {"300 K": 0.028, "600 K": 0.51, "900 K": 1.7}, "undoped_conductivity_over_relaxation_time_by_axis_1e18_per_ohm_m_s": {"a": {"300 K": 0.034, "600 K": 0.63, "900 K": 2.1}, "b": {"300 K": 0.016, "600 K": 0.29, "900 K": 0.93}, "c": {"300 K": 0.034, "600 K": 0.62, "900 K": 2.1}}, "undoped_carriers_of_each_sign_per_cm3": {"300 K": 1.7e+17, "600 K": 3.4e+18, "900 K": 1.2e+19}, "fermi_level_below_the_valence_band_top_eV": {"300 K": [-0.05, 0.02, 0.18, null], "600 K": [-0.08, -0.02, 0.17, null], "900 K": [-0.07, -0.04, 0.14, null]}, "conductivity_mass_in_electron_masses": {"300 K": [0.34, 0.35, 0.38, null], "600 K": [0.36, 0.36, 0.38, null], "900 K": [0.38, 0.38, 0.4, null]}, "seebeck_mass_in_electron_masses": {"300 K": [0.41, 0.41, 0.43, null], "600 K": [0.42, 0.42, 0.43, null], "900 K": [0.43, 0.43, 0.44, null]}, "highest_power_factor_over_relaxation_time_1e10_W_per_m_K2_s": {"300 K": 3.2, "600 K": 8.9, "900 K": 16}, "doping_at_that_power_factor_per_cm3": {"300 K": 2e+19, "600 K": 7e+19, "900 K": 2e+20}, "seebeck_coefficient_at_that_power_factor_microvolt_per_K": {"300 K": 129, "600 K": 127, "900 K": 121}, "gap_of_these_bands_eV": 0.2}, "structure": {"cell": {"a": 7.121, "b": 7.367, "c": 7.431}, "sites": [["Ag", "4g", 0, 0.2997, 0], ["Ca", "2b", 0.5, 0, 0], ["Ge", "2c", 0, 0, 0.5], ["Se", "8k", 0.191, 0.1847, 0.3157]], "relaxed_in": "r²SCAN+rVV10", "starting_structure": "a calculated one, made by putting other elements into a structure from the Materials Project or the Crystallography Open Database and relaxing it with the learned potential PET-OMat"}, "ground_state": {"method": "r²SCAN+rVV10", "program": "dft", "energy_above_hull_meV_per_atom": 45, "magnetic_order": "none"}, "notes_on_the_results": {"notes": ["The undoped crystal's own electrons and holes change the coefficient by 10 μV/K or more up to 10¹⁸ per cm³ at 300 K, up to 10¹⁹ at 600 K and up to 10¹⁹ at 900 K, and the second set's often at heavier doping and lower temperature too. Those values hang on the gap, and on giving electrons and holes the same relaxation time. r²SCAN usually makes a gap too narrow. HSE06 gives these bands a gap of 0.63 eV.", "The bands have a gap of 0.20 eV, against a gap of 0.20 eV without spin–orbit coupling.", "Within 0.3 eV of their top, the valence bands have maxima at the zone-boundary point k = (0, 0, 1) (one valley). Here k is in the reciprocal axes of the conventional cell. Valleys with a barrier of under 15 meV between them count as one.", "The undoped values hang on the gap, and the coefficient above all on the assumption that electrons and holes have the same relaxation time. At 300, 600 and 900 K the two sets disagree even in its sign, so the bands alone don't settle it.", "A null Seebeck coefficient at one doping is where the Fermi level would lie over 0.5 eV beyond the gap, which wasn't calculated."]}, "run_times": {"this_property": ["r²SCAN single point, 2 runs (8 atoms): 10 s (45 k-points) and 19 s (192 k-points) on 4 vCPUs (AMD EPYC).", "r²SCAN single point with band energies, 2 runs (8 atoms, 108 k-points): 15 s (bands at 8 k-points) and 37 s (bands at 102 k-points) on 4 vCPUs (AMD EPYC).", "r²SCAN+SOC single point with band energies, 4 runs (8 atoms, 108 k-points): from 13 s (bands at 25 k-points) to 37 s (bands at 82 k-points) on 16 vCPUs, summing to 93 s.", "BoltzTraP2, band interpolation and Boltzmann transport (8 atoms, 6 bands, 192 irreducible k-points): 12 s on 4 vCPUs (AMD EPYC).", "BoltzTraP2, band interpolation and search for valleys (8 atoms, 6 bands, 192 irreducible k-points): 9 s on 4 vCPUs (AMD EPYC).", "Together these used 32 vCPU-minutes."]}}